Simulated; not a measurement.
{"property": "hyperfine couplings of a paramagnetic defect, as ESR and ENDOR would see them", "host": "orthorhombic Si₂N₂O", "formula": "Si2N2O", "defect": "C on a site of N next to N on a site of O", "symbol": "C_N–N_O", "charge": 1, "spin_S": "1/2", "method": "Every coupling is calculated by DFT, and not measured, in the plane-wave PAW program VASP 6.6.1 (a patched build), with the tensors as in Szász, Hornos, Marsman and Gali (Phys. Rev. B 88, 075202). Each is under its method's name: the screened hybrid HSE06; DD-PBE0, an unscreened hybrid with a share of 1/ε∞ = 0.311 of exact exchange (with ε∞ from r²SCAN in our DFT code); the meta-GGA r²SCAN; or the GGA PBEsol. With less exact exchange a trapped carrier tends to spread further. The cell has 160 sites, on r²SCAN's lattice from our DFT code, with the Γ point alone, a cutoff of 400 eV and the PAW files C, N, O and Si_GW. The starting structure and the spin came from an earlier search over sites, shapes and spins, in r²SCAN and HSE06 in our DFT code. HSE06 relaxed it at that spin, aiming at forces under 0.05 eV/Å. Each method was then made self-consistent at that one structure and spin, from HSE06's orbitals. The contact term includes VASP's perturbative term for the core's polarisation at C, N and O, which VASP finds with a GGA's potential in every method. It leaves out the frozen core's polarisation at Si. The calculation is scalar-relativistic, with no spin–orbit coupling, and so has no g shift and no orbital term. It has no vibrations either. Nuclear spins, moments and abundances are from EasySpin's table, after Stone (IAEA INDC(NDS)-0658 and 0650).", "lab_check": "For nuclei other than transition-metal guests' own, the method passed its check against 73 measured couplings of 45 centres: HSE06's median error in a coupling's size was 7%, with 65 within 30%. DD-PBE0's was 7%, r²SCAN's 10% and PBEsol's 19%. HSE06's median error in 16 measured quadrupole couplings' sizes was 8%, and 58 of 71 centres had the point group of their source's model. Signs weren't checked, and many of the measured values were read from abstracts or from others' tables. Another 8 measured centres have no finished calculation.", "known_error": "In tests in HSE06 on a few centres, the largest coupling of the atom with the most spin changed by up to 7% in a cell twice as large (5 centres, in SiC, AlN, Si₃N₄ and HfO₂), by up to 3% with a higher cutoff and finer grids (9 centres), and by under 1% when relaxed further (10). In the first two of those tests, weaker couplings changed by up to 11% and 6%. All of those were at the Γ point. For five more centres in smaller cells of InGaZnO₄, In₂O₃ and ZnO, three of them at a mean-value point, the higher cutoff and finer grids changed none by over 4%. In narrower gaps the spin reaches further, and the errors are larger: for Se⁺ in Si, in PBEsol, 512 sites on a mesh changed the nearest Si's coupling by about 20%, and a weaker one by over a factor of two. Each PAW file was tested on a few small radicals or free ions, against all-electron X2C in PySCF in the same functional, with the coupling's operator by our own code. Each isotope below has VASP's error in a for the worst test with s-like spin, and for the worst with pure p or d spin, whose a comes from polarisation alone, where there was such a test. Those errors are percentages of the all-electron HSE06 value, and a positive one lies on the side away from zero. With p or d spin, much of r²SCAN's and PBEsol's difference from HSE06 in a is this error in the core's treatment, so b and the atoms' spins compare the functionals more fairly. The field gradients weren't tested in that way. Quadrupole couplings of B, Zn, Ga, Ge and In may be somewhat off. Searching 61 defects again, with three times the random moves, found a lower state at 7 of their 183 stable charges (4%).", "definitions": "Couplings are for H = S·A·I, with the state's whole spin S, and include the sign of the isotope's magnetic moment. The isotropic part a is the contact term. The axial part b is half of the dipolar principal value of largest size, so an axial tensor has a + 2b along its axis and a − b across it. At g = 2, 28.0 MHz splits a line by 1 mT. Vzz is the electric field gradient's principal value of largest size, and η is |Vxx − Vyy|/|Vzz|. In the methods other than HSE06, b and Vzz are from the principal values whose axes lie nearest to HSE06's. An atom's spin is the net spin, in electrons, of all the space that is nearer to it than to any other atom, so a vacancy's is shared among its neighbours. The parts by angular momentum are those within its PAW sphere, which misses much of a diffuse orbital and can take in some of a neighbour's. Places are in Å from the defect's middle. They and the axes are in the Cartesian frame of the primitive cell below. A small v is a vacancy.", "structure_in_HSE06": {"in_words": "One C lies 0.56 Å from a 3-fold site of N, with 1 N at 1.48 Å and 3 Si at 1.83 to 2.02 Å. One N lies 0.91 Å from a 2-fold site of O, with 1 C at 1.48 Å and 2 Si at 1.71 to 1.87 Å. Those two atoms are 1.48 Å apart.", "atoms_as_element_x_y_z_spin": ["C 0.52 0.15 -0.50 0.28", "N -0.52 -0.15 0.50 0.46", "Si 1.00 0.06 1.26 0.04", "Si -2.33 0.11 0.89 0.00", "Si 0.51 1.82 -1.39 0.03", "Si 1.89 -1.09 -1.31 0.06"]}, "spin_on_all_atoms_by_element": {"HSE06": {"C": 0.28, "N": 0.57, "O": 0.01, "Si": 0.14}, "DD-PBE0": {"C": 0.28, "N": 0.58, "O": 0.01, "Si": 0.14}, "r²SCAN": {"C": 0.27, "N": 0.58, "O": 0.01, "Si": 0.13}, "PBEsol": {"C": 0.26, "N": 0.57, "O": 0.02, "Si": 0.14}}, "isotopes": {"¹⁴N": {"I": "1", "γ/2π_MHz/T": 3.078, "Q_barn": 0.02044, "natural_abundance_percent": 99.632, "tests_on_radicals": {"with s-like spin": {"all_electron_a_in_HSE06_MHz": 127, "VASP's_error_percent": {"HSE06": 2, "r²SCAN": 13, "PBEsol": 5}}, "with pure p spin": {"all_electron_a_in_HSE06_MHz": 26.2, "VASP's_error_percent": {"HSE06": 6, "r²SCAN": 67, "PBEsol": 22}}, "VASP's_error_in_b_in_HSE06_percent": 3}}, "¹³C": {"I": "1/2", "γ/2π_MHz/T": 10.708, "natural_abundance_percent": 1.07, "tests_on_radicals": {"with s-like spin": {"all_electron_a_in_HSE06_MHz": 288, "VASP's_error_percent": {"HSE06": 1, "r²SCAN": 9, "PBEsol": 5}}, "with pure p spin": {"all_electron_a_in_HSE06_MHz": 83.2, "VASP's_error_percent": {"HSE06": 5, "r²SCAN": 40, "PBEsol": 19}}, "VASP's_error_in_b_in_HSE06_percent": 3}}, "²⁹Si": {"I": "1/2", "γ/2π_MHz/T": -8.465, "natural_abundance_percent": 4.6832, "tests_on_radicals": {"with s-like spin": {"all_electron_a_in_HSE06_MHz": -416, "VASP's_error_percent": {"HSE06": 1, "r²SCAN": -5, "PBEsol": 2}}, "with pure p spin": {"all_electron_a_in_HSE06_MHz": -145, "VASP's_error_percent": {"HSE06": 3, "r²SCAN": -15, "PBEsol": 8}}, "VASP's_error_in_b_in_HSE06_percent": -1}}, "¹⁷O": {"I": "5/2", "γ/2π_MHz/T": -5.774, "Q_barn": -0.0256, "natural_abundance_percent": 0.038, "tests_on_radicals": {"with s-like spin": {"all_electron_a_in_HSE06_MHz": -275, "VASP's_error_percent": {"HSE06": 3, "r²SCAN": 15, "PBEsol": 6}}, "with pure p spin": {"all_electron_a_in_HSE06_MHz": -58.8, "VASP's_error_percent": {"HSE06": 5, "r²SCAN": 69, "PBEsol": 19}}, "VASP's_error_in_b_in_HSE06_percent": 2}}}, "about_the_shells": "No symmetry was imposed on the runs. The approximate point group has those of the crystal's operations that keep the nearby atoms within 0.07 Å (0.2 Å in a flexible network, if its bonds match), and the main spins and their couplings within 15%, in HSE06 or on a mesh if one was run. Spins and tensors are averaged over it, since the supercell and its k-point often have less symmetry than the defect. Where they split like nuclei by more than that, the group found is too low. A shell is the nuclei of one element that lie about as far from the defect's middle and whose principal values match within about 5% of the largest, by symmetry or by chance. Its values are their mean, and its place, neighbours and axis are those of one of them. Only the defect's own atoms, those with the most spin and the most strongly coupled are given, and none that lies nearly as close to the defect's image in the next cell. The values are for one frozen structure, whose spin can be gathered on fewer atoms than ESR finds. A real centre that hops or tunnels between like distortions shows their average, and one on another of the host's sites may differ.", "approximate_point_group": "C1", "shells": [{"nucleus": "¹⁴N", "count": 1, "role": "the defect's own and the one with the most spin in HSE06", "place_Å": "-0.52 -0.15 0.50", "neighbours": "1 C at 1.48 Å and 2 Si at 1.71 to 1.87 Å", "spin_on_each_atom": {"HSE06": 0.455, "DD-PBE0": 0.469, "r²SCAN": 0.433, "PBEsol": 0.389}, "spin_in_its_sphere_in_HSE06": {"s": 0.013, "p": 0.303}, "isotropic_a_MHz": {"HSE06": 20.2, "DD-PBE0": 22.1, "r²SCAN": 29.8, "PBEsol": 11.3}, "core's_part_of_a_in_HSE06_MHz": -23.5, "axial_b_MHz": {"HSE06": 23.6, "DD-PBE0": 24.3, "r²SCAN": 22.7, "PBEsol": 19.6}, "principal_values_in_HSE06_MHz": [67.4, -3.69, -3.17], "axis_of_b_in_HSE06": "0.21 0.95 0.22", "quadrupole_coupling_eQVzz/h_MHz": {"HSE06": -3.25, "DD-PBE0": -3.31, "r²SCAN": -3.21, "PBEsol": -2.91}, "η_in_HSE06": 0.77}, {"nucleus": "¹³C", "count": 1, "role": "the defect's own", "place_Å": "0.52 0.15 -0.50", "from_the_nearest_atom_with_the_most_spin_Å": 1.48, "neighbours": "1 N at 1.48 Å and 3 Si at 1.83 to 2.02 Å", "spin_on_each_atom": {"HSE06": 0.277, "DD-PBE0": 0.277, "r²SCAN": 0.273, "PBEsol": 0.261}, "spin_in_its_sphere_in_HSE06": {"s": 0.006, "p": 0.139}, "isotropic_a_MHz": {"HSE06": 6.18, "DD-PBE0": 6.1, "r²SCAN": 25.6}, "core's_part_of_a_in_HSE06_MHz": -30.4, "axial_b_MHz": {"HSE06": 28.2, "DD-PBE0": 28.2, "r²SCAN": 28.6, "PBEsol": 25.4}, "principal_values_in_HSE06_MHz": [62.5, -23.2, -20.8], "axis_of_b_in_HSE06": "0.22 0.81 0.54"}, {"nucleus": "²⁹Si", "count": 1, "place_Å": "1.89 -1.09 -1.31", "from_the_nearest_atom_with_the_most_spin_Å": 3.15, "neighbours": "1 O at 1.64 Å, 2 N at 1.70 to 1.71 Å and 1 C at 2.02 Å", "spin_on_each_atom": {"HSE06": 0.056, "DD-PBE0": 0.057, "r²SCAN": 0.053, "PBEsol": 0.053}, "spin_in_its_sphere_in_HSE06": {"s": 0.008, "p": 0.025, "d": 0.009}, "isotropic_a_MHz": {"HSE06": -70.8, "DD-PBE0": -71.5, "r²SCAN": -73.8, "PBEsol": -72.1}, "axial_b_MHz": {"HSE06": -10.1, "DD-PBE0": -10.3, "r²SCAN": -9.63, "PBEsol": -9.13}, "principal_values_in_HSE06_MHz": [-91.0, -60.9, -60.3], "axis_of_b_in_HSE06": "0.67 -0.65 -0.36"}, {"nucleus": "²⁹Si", "count": 1, "place_Å": "0.51 1.82 -1.39", "from_the_nearest_atom_with_the_most_spin_Å": 2.93, "neighbours": "1 O at 1.61 Å, 2 N at 1.72 to 1.73 Å and 1 C at 1.89 Å", "spin_on_each_atom": {"HSE06": 0.031, "DD-PBE0": 0.031, "r²SCAN": 0.031, "PBEsol": 0.032}, "spin_in_its_sphere_in_HSE06": {"s": 0.005, "p": 0.013, "d": 0.006}, "isotropic_a_MHz": {"HSE06": -38.4, "DD-PBE0": -38.7, "r²SCAN": -39.3, "PBEsol": -38.4}, "axial_b_MHz": {"HSE06": -5.9, "DD-PBE0": -5.94, "r²SCAN": -5.87, "PBEsol": -5.6}, "principal_values_in_HSE06_MHz": [-50.2, -32.9, -32.1], "axis_of_b_in_HSE06": "-0.08 0.75 -0.66"}, {"nucleus": "²⁹Si", "count": 1, "place_Å": "1.00 0.06 1.26", "from_the_nearest_atom_with_the_most_spin_Å": 1.71, "neighbours": "3 N at 1.65 to 1.71 Å and 1 C at 1.83 Å", "spin_on_each_atom": {"HSE06": 0.036, "DD-PBE0": 0.036, "r²SCAN": 0.032, "PBEsol": 0.035}, "spin_in_its_sphere_in_HSE06": {"s": -0.001, "p": 0.017, "d": 0.006}, "isotropic_a_MHz": {"HSE06": 14.5, "DD-PBE0": 15.8, "r²SCAN": 11.6, "PBEsol": 8.73}, "axial_b_MHz": {"HSE06": -7.69, "DD-PBE0": -7.83, "r²SCAN": -6.98, "PBEsol": -6.65}, "principal_values_in_HSE06_MHz": [22.8, 21.5, -0.92], "axis_of_b_in_HSE06": "-0.57 -0.06 0.82"}, {"nucleus": "²⁹Si", "count": 1, "place_Å": "-2.33 0.11 0.89", "from_the_nearest_atom_with_the_most_spin_Å": 1.87, "neighbours": "4 N at 1.69 to 1.87 Å", "spin_on_each_atom": {"HSE06": 0.004, "DD-PBE0": 0.004, "r²SCAN": 0.002, "PBEsol": 0.006}, "spin_in_its_sphere_in_HSE06": {"s": -0.002, "p": -0.004, "d": 0.003}, "isotropic_a_MHz": {"HSE06": 14.7, "DD-PBE0": 15.7, "r²SCAN": 16.2, "PBEsol": 11.4}, "axial_b_MHz": {"HSE06": -0.65, "DD-PBE0": -0.66, "r²SCAN": -0.69, "PBEsol": -0.64}, "principal_values_in_HSE06_MHz": [16.0, 14.7, 13.4]}, {"nucleus": "²⁹Si", "count": 1, "place_Å": "1.99 4.46 -1.35", "from_the_nearest_atom_with_the_most_spin_Å": 5.57, "neighbours": "1 O at 1.62 Å and 3 N at 1.72 to 1.76 Å", "spin_on_each_atom": {"HSE06": 0.004, "DD-PBE0": 0.004, "r²SCAN": 0.004, "PBEsol": 0.004}, "spin_in_its_sphere_in_HSE06": {"s": 0.001, "p": 0.002, "d": 0.001}, "isotropic_a_MHz": {"HSE06": -7.73, "DD-PBE0": -7.57, "r²SCAN": -8.81, "PBEsol": -8.57}, "axial_b_MHz": {"HSE06": -0.89, "DD-PBE0": -0.87, "r²SCAN": -0.98, "PBEsol": -0.96}, "principal_values_in_HSE06_MHz": [-9.52, -6.87, -6.8], "axis_of_b_in_HSE06": "0.22 0.81 -0.54"}, {"nucleus": "¹⁷O", "count": 1, "place_Å": "3.58 2.52 1.27", "from_the_nearest_atom_with_the_most_spin_Å": 4.95, "neighbours": "2 Si at 1.61 to 1.62 Å", "spin_on_each_atom": {"HSE06": 0.001, "DD-PBE0": 0.001, "r²SCAN": 0.001, "PBEsol": 0.002}, "spin_in_its_sphere_in_HSE06": {"p": 0.001}, "isotropic_a_MHz": {"HSE06": -1.13, "DD-PBE0": -1.01, "r²SCAN": -1.52, "PBEsol": -1.91}, "core's_part_of_a_in_HSE06_MHz": 0.09, "axial_b_MHz": {"HSE06": -0.2, "DD-PBE0": -0.18, "r²SCAN": -0.25, "PBEsol": -0.28}, "principal_values_in_HSE06_MHz": [-1.52, -1.01, -0.85], "axis_of_b_in_HSE06": "0.88 0.36 -0.29", "quadrupole_coupling_eQVzz/h_MHz": {"HSE06": -5.3, "DD-PBE0": -5.34, "r²SCAN": -5.05, "PBEsol": -4.99}, "η_in_HSE06": 0.02}], "agreement_between_methods": {"about": "Each is against HSE06. The overlap is 1 − Σ|s − s′|/Σ(|s| + |s′|) over all atoms, and is 1 where their spins are the same. The counts and the mean are over the shells above that have a principal value of 5 MHz or more in HSE06, and the mean is of the changes' sizes, in the principal value whose axis lies nearest to that of HSE06's largest.", "DD-PBE0": {"overlap_of_the_atoms'_spins": 0.99, "shells_with_the_same_sign_of_a": "7 of 7", "same_strongest_shell": true, "mean_change_in_the_largest_principal_value_percent": 3}, "r²SCAN": {"overlap_of_the_atoms'_spins": 0.96, "shells_with_the_same_sign_of_a": "7 of 7", "same_strongest_shell": true, "mean_change_in_the_largest_principal_value_percent": 13}, "PBEsol": {"overlap_of_the_atoms'_spins": 0.91, "shells_with_the_same_sign_of_a": "7 of 7", "same_strongest_shell": true, "mean_change_in_the_largest_principal_value_percent": 14}}, "host_crystal": {"space_group": "Cmc2_1", "primitive_cell_Å": ["0.0000 0.0000 4.8559", "4.4423 2.7505 0.0000", "-4.4423 2.7505 0.0000"], "supercell_matrix": [[-2, 2, 1], [-2, -2, -1], [0, -2, 1]], "nearest_image_Å": 13.5}, "run_times": ["a rough start in PBEsol or PBEsol+U, an HSE06 relaxation, and the couplings in HSE06 and then in the three other methods, in VASP (160 atoms): 5,976 s on 16 vCPUs (AMD EPYC)."]}